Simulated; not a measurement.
{"formula": "Rb2LiDyBr6", "space_group": "Fm-3m", "property": "large polarons", "method": {"name": "r²SCAN+rVV10, by Fröhlich's model and Feynman's solution of it, from the band masses, the Born charges and the vibrations at Γ, with the response to a field in r²SCAN", "program": "our DFT code", "known_error": "In our tests on six simple semiconductors and halides, the electrons' coupling lay within 20% of the value that follows from measurements in five (listed by Devreese, arXiv:cond-mat/0004497) and was half of it in CuCl (whose measured phonon we took from memory), and holes, edges of d or f bands and compounds of Pb, Bi or Po weren't tested; none of those tests used our PAW files with 4f in the core."}, "notes": ["Spin–orbit coupling is left out. Where an edge is made of the levels of Br, other than s levels, it can change that carrier's mass severalfold, and the other values change with the mass.", "With 4f held in the core, the band edges are those of the other electrons, and the real crystal may have a 4f level between them.", "Masses are in electron masses, at the polar phonons' energy from each band edge, and α is the Fröhlich coupling. The model leaves out short-range forces, which can trap a carrier whatever its α.", "The remaining notes are on the crystal's structure and ground state.", "Dy is calculated as trivalent, with its 4f electrons held in the core, so their moment and levels are left out. Its PAW file is pslibrary's, regenerated with an added f projector that was set by agreement with VASP.", "The gap in r²SCAN+rVV10 is usually too narrow, but the 4f levels that are left out, above all Pr's and Tb's, can really lie inside a wide gap, and make the real one narrower still."], "caution": "Some of these results are doubtful; see the notes after them.", "values": {"electron_frohlich_coupling": null, "electron_polaron_binding_meV": null, "electron_polaron_mass_m_e": null, "hole_frohlich_coupling": null, "hole_polaron_binding_meV": null, "hole_polaron_mass_m_e": null, "mean_longitudinal_polar_phonon_meV": null}, "structure": {"cell": {"a": 10.848}, "sites": [["Rb", "8c", 0.25, 0.25, 0.25], ["Li", "4a", 0, 0, 0], ["Dy", "4b", 0.5, 0.5, 0.5], ["Br", "24e", 0.246, 0, 0]], "relaxed_in": "r²SCAN+rVV10", "starting_structure": "a measured one from the Crystallography Open Database"}, "ground_state": {"method": "r²SCAN+rVV10", "program": "our DFT code", "energy_above_hull_meV_per_atom": 11, "magnetic_order_without_4f_moments": "none"}, "notes_on_the_results": {"notes": ["A vibration at Γ is imaginary, at 30i cm⁻¹, so the crystal would distort. That vibration's kinetic energy is 100% Br.", "ε∞ is 3.08. What follows is for the undistorted crystal, and leaves out any vibration that stays imaginary with the long wave's own field. By the others, 1/ε∞ − 1/ε₀, as a mean over directions, is 0.239. The longitudinal polar modes that screen most lie between 7 and 33 meV. One mean stands for them only roughly. Of all this, only ε∞ counts as a value.", "Electrons, at Γ: the conductivity mass is 1.3, and α uses ⟨√m⟩² = 1.3, over 3 bands. Summed over the polar modes, α is 7.78, and with a mean phonon of 18 meV the length √(ħ/2mω) is 12.8 Å. The polaron is bound by 169 meV, and its mass is 42. The bands' mixing, which is left out, would make the polaron heavier. By direction and band, the masses run from about 0.76 to 4.6 or more, so one mass stands for them only roughly. The polaron's binding and mass are unsure, since so strongly coupled a carrier may well trap itself and hop, which a large polaron's model doesn't describe. None of these numbers for the electrons counts as a value, since the crystal would distort.", "Holes, at Γ: the conductivity mass is 1.5, and α uses ⟨√m⟩² = 1.7, over 3 bands. Summed over the polar modes, α is 8.88, and with a mean phonon of 18 meV the length √(ħ/2mω) is 11.2 Å. The polaron is bound by 204 meV, and its mass is 130. The bands' mixing, which is left out, would make the polaron heavier. By direction and band, the masses run from about 0.80 to 16 or more, so one mass stands for them only roughly. The polaron's binding and mass are unsure, since so strongly coupled a carrier may well trap itself and hop, which a large polaron's model doesn't describe. At 0.58 Å⁻¹ from this edge the band is still within 0.02 eV of it, where even the heaviest fitted mass would put it 0.08 eV away. So the band is flatter along that way than the model takes it to be, or has another valley there, and these carriers' values are rough. None of these numbers for the holes counts as a value, since the crystal would distort.", "The remaining notes are on the crystal's structure and ground state.", "The crystal's relaxation began in space group I4/mmm with 10 atoms in the primitive cell, and ended within 0.03 Å of the higher symmetry of space group Fm-3m."]}, "run_times": {"this_property": ["Our DFT code, r²SCAN+rVV10 finite-difference Γ-point phonons with their ground state (10 atoms, 3×3×3 k-mesh): 9.6 min on 16 vCPUs (AMD EPYC).", "Our DFT code, r²SCAN DFPT permittivity and Born charges with their ground state (10 atoms, 3×3×3 k-mesh, 4×4×4 k-mesh for the field's response in a reduced basis, 8×8×8 k-mesh for the sum of the electric susceptibility): 65 s on 4 vCPUs (AMD EPYC).", "Our DFT code, r²SCAN+rVV10 single point with band energies (10 atoms, 3×3×3 k-mesh, bands at 49 k-points): 7 s on 16 vCPUs (AMD EPYC).", "Together these used 2.7 vCPU-hours."]}}